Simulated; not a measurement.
{"formula": "CaGa2O4", "space_group": "P2_1/c", "property": "point defect", "of": {"defect": "O vacancy", "site": ["O", "4e", 0.029, 0.5285, 0.825]}, "method": {"name": "HSE06 supercell at one k-point, with the atoms held where r²SCAN left them after a search in PBEsol, and corrected for its size", "program": "VASP 6.6.1, with our DFT code for the band gap and the permittivities, and pydefect 0.10.1 for the correction", "known_error": "Seven anion vacancies' levels were 0.5 eV from measured ones on average."}, "notes": ["Only the nearest neighbours are listed, so longer bonds may be left out.", "The remaining notes are on the crystal's structure and ground state.", "The gap in r²SCAN is typically 20 to 30% too narrow, by our tests."], "caution": "Some of these results are doubtful; see the notes after them.", "values": {"host_band_gap_eV": 4.88, "stable_charges": [2, 0], "further_charges_may_be_stable": true, "transition_levels": [{"charges": "+2/0", "above_valence_band_eV": 2.77, "below_conduction_band_eV": 2.12}]}, "structure": {"cell": {"a": 7.967, "b": 8.807, "c": 10.588, "beta": 94.86}, "sites": [["Ca", "4e", -0.0009, 0.2127, 0.1297], ["Ca", "4e", 0.4615, 0.236, 0.1468], ["Ga", "4e", 0.1749, 0.554, 0.1392], ["Ga", "4e", 0.2356, 0.059, 0.3698], ["Ga", "4e", 0.2898, 0.6096, 0.6177], ["Ga", "4e", 0.3011, 0.0951, 0.8907], ["O", "4e", 0.029, 0.5285, 0.825], ["O", "4e", 0.1362, 0.7426, 0.0702], ["O", "4e", 0.2085, 0.0703, 0.044], ["O", "4e", 0.2317, 0.2454, 0.2856], ["O", "4e", 0.2753, 0.0848, 0.5411], ["O", "4e", 0.2752, 0.587, 0.303], ["O", "4e", 0.3723, 0.5633, 0.7819], ["O", "4e", 0.4871, 0.6639, 0.5525]], "relaxed_in": "r²SCAN", "starting_structure": "a measured one from the Crystallography Open Database"}, "ground_state": {"method": "r²SCAN", "program": "our DFT code", "energy_above_hull_meV_per_atom": 1, "magnetic_order": "none"}, "notes_on_the_results": {"notes": ["Charges from +2 to 0 were calculated, in a supercell of 112 atoms whose images lie 11.9 Å apart. There, at one mean-value k-point, away from Γ, VASP relaxed ten defect structures with PBEsol, and then, with r²SCAN, the best at each charge that the defect held. A relaxation stops, often at its first step in the second functional, once it is predicted to gain under 4 meV more in the first or 8 meV in the second, and that gain is counted. One that runs out of steps may have up to 50 meV left. The size correction (after Kumagai and Oba) uses a static permittivity of 9.2 to 11.5 by axis. Of three sites it is on the one that is lowest at a charge of +2, by 0.39 and 1.08 eV in PBEsol. Its other charges were started only there, and on another site its levels may differ. Of the eight sites that O has, only three were calculated.", "VASP then ran HSE06 on three of the defect's structures and on the perfect cell, with the atoms held. Those are the states that were stable in r²SCAN or might become so, and the hybrid hasn't tested any other charge. The valence-band top is the perfect cell's highest level, moved by r²SCAN's step from its k-point to the true top, and the gap of 4.9 eV is HSE06's by our DFT code.", "As the Fermi level rises through the gap, the defect's charge goes from +2 to 0. (+2/0) lies 2.77 eV above the valence-band top and 2.12 eV below the conduction-band bottom. It takes more than one electron at once (negative U), and there the charge +1 lies 0.44 eV higher. No negative state was found to be stable in the gap.", "Counting from the valence-band top, the study from r²SCAN's energies, in the same gap, has (+2/0) at 2.71 eV.", "At a charge of +2, one Ga atom nearby moves 1.2 Å away from the site, and then has 4 O at 1.81 to 2.03 Å, while one other Ga atom moves 0.9 Å away from the site. At a charge of 0, its 2 nearest Ga (at first 1.85 Å away) move about 0.35 Å inwards.", "No run was made at a negative charge, since the search stops where PBEsol shows no level of the defect's own for more electrons, so such a state isn't ruled out.", "HSE06 often makes so wide a gap too narrow, by a few tenths of an eV or, in the widest, by over 2 eV, so levels may lie further from one edge or both than is given, and one just inside the true gap may be missed.", "Another form of this crystal is 3 meV per atom lower, so this one may be unstable to a distortion that this supercell can't hold."]}, "run_times": {"this_property": ["Our DFT code, r²SCAN single point (56 atoms, 18 k-points): 14 s on 16 vCPUs (AMD EPYC).", "Our DFT code, HSE06 single point (56 atoms, 8 k-points): 2.6 min on 32 vCPUs (AMD EPYC).", "Our DFT code, r²SCAN single point with band energies (56 atoms, 36 k-points, bands at 4 k-points): 22 s on 16 vCPUs (AMD EPYC).", "Our DFT code, r²SCAN DFPT Γ-point phonons, permittivity and Born charges with their ground state (56 atoms, 18 k-points, further k-points of its own for the field's response): 12 min on 16 vCPUs (AMD EPYC).", "pydefect, finite-size charge corrections, 10 runs: 2 to 3 s each on 4 vCPUs, summing to 24 s.", "Its runs, timed or not, include those on the perfect crystal, and the semilocal search for the defect's structures."]}}